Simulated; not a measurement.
{"material": "amorphous Ge₃₉P₅Te₅₆", "family": "selector and phase-change alloys", "design": {"base": "Te", "second": "Ge", "second_percent": 39, "third": "P", "third_percent": 5, "fourth": null, "fourth_percent": 0}, "nominal_atomic_percent": {"Ge": 39.0, "P": 5.0, "Te": 56.0}, "method": "A learned potential (a NEP) cooled 6 melts of about 100 atoms (starting temperature 1200 K) at 0.7 to 2.1 K/ps, under 0.3 GPa, and another, PET-MAD, annealed them. r²SCAN+rVV10 then relaxed each glass's atoms and volume at 0 K. The melts were cooled under a load, which was chosen to bring six trial glasses near their measured densities. So fast a quench leaves more disorder than a real glass has, and the composition may really crystallise or unmix. The cells were relaxed in r²SCAN+rVV10 at one k-point, without spin, first by VASP and then more tightly by our DFT code, which moved a cell's atoms by up to 0.50 Å. The density, the neighbours, the spectrum and HSE06's levels are our DFT code's, of the cells as it left them. The moduli, the formation energy and any dielectric constant are VASP's, of the cells as VASP had left them. A cell counts as relaxed if no force is over 0.15 eV/Å. A learned potential proposes how the ions follow a strain or a field, and directions in which it slides are pinned. That can leave one cell's modulus a fifth too high. The moduli are Voigt's averages, an upper bound. Neighbours are counted within 0.4 Å of the sum of their covalent radii but not across four-membered rings, and their means are over the atoms. The mean bond length averages each kind of bond's median. The formation energy is from the elements' crystals and molecules, whose runs had their own cutoff and k-meshes, with no correction. The electrons' responses are plain r²SCAN's. The spectrum is our DFT code's, of independent electrons on a 2×2×2 mesh, with the empty bands raised by HSE06's shift. Tauc's line is fitted where α is 100,000 to 400,000 per cm. The index is at 1550 nm, from that spectrum alone. The index leaves out the defects' absorption, below the Tauc gap or under 0.25 eV in r²SCAN. A nearly gapless cell's index can be a fifth from the others'. The gap between a cell's HSE06 levels is left out where its gap at Γ in r²SCAN+rVV10 is under 0.25 eV, as such a cell may have a lower state with spin. In plain r²SCAN the mean gap of the cells whose HSE06 gaps are given is 0.37 eV at Γ, but 0.17 eV on the spectrum's mesh, so a gap at Γ can overstate a cell's band gap.", "check_against_measurements": {"summary": "Against measurements on chalcogenide films and glasses, this method's mean error, and its root-mean-square error in a change, were: density 3% low and 4% (32 cases, and 1 with no value); Young's modulus 14% low and 20% (32 cases); index 7% high and 11% (18 cases); dielectric constant κ 4% high and 24% (8 cases, and 2 with no value); Tauc gap 22% low and 29% (27 cases). Over amorphous materials of all sorts, they were 1% high and 2% for 50 bond lengths, and 1% high and 13% for 53 coordination numbers. Between like materials the Tauc gap did no better than predicting no change. There were too few cases to judge dielectric constant κ. No formation energy or thermal conductivity was compared. The check didn't have our DFT code's relaxation, spectra and levels, so the errors with those are untested.", "properties": {"density": {"bar": "met", "least_change_taken_as_resolved": "10%"}, "Young's modulus": {"bar": "missed, with an error in a change of 20%, against a bar of 13% and 44% for predicting no change", "least_change_taken_as_resolved": "22%"}, "refractive index": {"bar": "missed, with an error in a change of 11%, against a bar of 3.5% and 22% for predicting no change", "least_change_taken_as_resolved": "13%"}, "mean bond length": {"bar": "missed, with an error in a change of 2.7% among films, against a bar of 2% and 22% for predicting no change", "least_change_taken_as_resolved": "4%"}, "mean coordination number": {"bar": "missed, with an error in a change of 13% (15% among films), against a bar of 10% and 69% for predicting no change", "least_change_taken_as_resolved": "17%"}}, "failed": {"Tauc gap, between like materials": "an error in a change of 29%, against a bar of 9% and 24% for predicting no change"}}, "density_g_per_cm3": {"mean": 5.408, "standard_error": 0.03, "cells": 6}, "youngs_modulus_gpa": null, "refractive_index": {"mean": 4.728, "standard_error": 0.077, "cells": 6}, "static_dielectric_constant": {"mean": 27.732, "standard_error": 2.048, "cells": 2}, "tauc_gap_ev": {"mean": 0.361, "standard_error": 0.043, "cells": 6}, "mean_coordination": {"mean": 2.87, "standard_error": 0.018, "cells": 6}, "mean_bond_length_angstrom": {"mean": 2.66, "standard_error": 0.012, "cells": 6}, "formation_energy_ev_per_atom": {"mean": 0.063, "standard_error": 0.003, "cells": 6}, "reuss_lower_bound_on_youngs_modulus_gpa": null, "neighbours": {"Ge": {"Ge": {"number": 0.368, "median_distance_angstrom": 2.551}, "P": {"number": 0.256, "median_distance_angstrom": 2.423}, "Te": {"number": 2.923, "median_distance_angstrom": 2.684}}, "P": {"Ge": {"number": 2.0, "median_distance_angstrom": 2.423}, "P": {"number": 0.8, "median_distance_angstrom": 2.184}, "Te": {"number": 0.6, "median_distance_angstrom": 2.513}}, "Te": {"Ge": {"number": 2.036, "median_distance_angstrom": 2.684}, "P": {"number": 0.054, "median_distance_angstrom": 2.513}, "Te": {"number": 0.262, "median_distance_angstrom": 2.912}}}, "spectrum": {"note": "Near and below the gap it includes the defect states that so fast a quench leaves. There one cell's transition can dominate, and so coarse a mesh can exaggerate it. Points that those lowest transitions dominate are left out.", "photon_energy_ev": [0.9, 1.4, 1.9, 2.4, 2.9, 3.4], "epsilon_2": [9.505, 13.396, 14.701, 14.973, 14.962, 14.926]}, "each_cells_hse06_gap_between_levels_at_gamma_ev": [null, 0.491, 0.822, 0.401, 0.524, 0.425], "hse06_shift_of_the_spectrum_ev": 0.261, "each_cells_refractive_index": [4.834, 4.699, 4.46, 5.001, 4.737, 4.702], "notes_on_the_results": {"why_null": "Values of youngs_modulus_gpa and reuss_lower_bound_on_youngs_modulus_gpa that aren't known to be sound are left out.", "remarks": ["1 of the 6 melts showed Bragg peaks at first, and ended amorphous only when cooled again, faster.", "Cell 1 gave no response to a field. As VASP had left it, its gap in r²SCAN is under 0.25 eV, which is too narrow for a finite field.", "Cell 4 gave no response to a field. As VASP had left it, its gap in r²SCAN is under 0.25 eV, which is too narrow for a finite field.", "HSE06's highest filled and lowest empty levels at Γ may be a defect's.", "HSE06's shift is how much further apart it puts the six levels on each side of the gap, on average, than r²SCAN does.", "Tauc's line is fitted to the cells' mean r²SCAN spectrum of independent electrons, raised by HSE06's shift, where α is 100,000 to 400,000 cm⁻¹.", "The cells that have a spectrum have a mean density of 5.408 g/cm³.", "These cells' mean spectrum absorbs at the index's wavelength (α is about 70,000 cm⁻¹), so that figure is the real part."]}, "run_times": ["melt and quench on a learned NEP in LAMMPS, and an anneal on PET-MAD-S 1.6, 6 runs (99 to 101 atoms): 1,018 to 1,344 s each on 4 vCPUs (AMD EPYC).", "r²SCAN+rVV10 relaxation in our DFT code, 6 runs (99 to 101 atoms): 99 to 294 s each on 8 vCPUs (AMD EPYC, Intel Xeon).", "r²SCAN optical spectrum and HSE06 levels in our DFT code, 6 runs (99 to 101 atoms): 107 to 188 s each on 16 vCPUs (AMD EPYC, Intel Xeon)."]}